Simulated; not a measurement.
{"series": "exchange with a surface group, as the face changes (reaction: GeCl₄(g) + H* → GeCl₃* + HCl(g); crystal: Ge; cover of the other sites: H; at a surface Ge atom)", "what_changes": "the face", "about": "These values are gathered from the members' own records, and the series may have further members that aren't given here. A pair of members is compared in the methods that have both. The methods disagree on it if two put it in opposite orders, each by more than any stated margin, and it's otherwise too close to tell if one is within that margin. Signs are counted likewise. A percentage is null where the mean size is within the margin. Agreement between methods doesn't show that they're right.", "quantities": [{"quantity": "the reaction energy, in eV", "methods_and_checks": [{"for": ["(001)-2×1", "(111)"], "about": "Plane-wave PAW DFT on slabs in the DFT code, with no zero-point terms. A learned potential proposed the structures, r²SCAN+rVV10 converged them, and any other method is a single point on those. This sort of step hasn't been checked against measurements. Where 17 of our saddles' energies from the gas were set against experiments, mostly for small molecules on silicon and metals, r²SCAN+rVV10 was off by 0.38 eV on average (70% of their mean size), and too low in 16. On the same structures the error was 0.30 eV (55%) in rev-vdW-DF2, 0.28 eV (51%) in RPBE. RPBE has no dispersion term, so can put a state that dispersion binds, as it does a large adsorbed molecule, far too high. The methods' agreement is therefore also counted without it."}, {"for": ["(110)"], "about": "Plane-wave PAW DFT on slabs in the DFT code, with no zero-point terms. A learned potential proposed the structures, r²SCAN+rVV10 converged them, and any other method is a single point on those. This sort of step hasn't been checked against measurements. Where 17 of our saddles' energies from the gas were set against experiments, mostly for small molecules on silicon and metals, r²SCAN+rVV10 was off by 0.38 eV on average (70% of their mean size), and too low in 16. On the same structures the error was 0.30 eV (55%) in rev-vdW-DF2, 0.28 eV (51%) in RPBE. RPBE has no dispersion term, so can put a state that dispersion binds, as it does a large adsorbed molecule, far too high. The methods' agreement is therefore also counted without it. A value “on a cluster” is a hybrid's on the slab, corrected to the named method on a cluster that is cut from it, and so isn't independent of that hybrid's."}], "members": [{"member": "(001)-2×1", "r²SCAN+rVV10": -0.46, "HSE06-D3(BJ)": -0.72, "rev-vdW-DF2": -0.55, "RPBE": 0.01, "ωB97M-V": -0.53}, {"member": "(110)", "r²SCAN+rVV10": -0.17, "HSE06-D3(BJ)": -0.42, "rev-vdW-DF2": -0.28, "RPBE": 0.22, "ωB97M-V on a cluster": -0.3}, {"member": "(111)", "r²SCAN+rVV10": -0.39, "HSE06-D3(BJ)": -0.67, "rev-vdW-DF2": -0.49, "RPBE": 0.07, "ωB97M-V": -0.45}], "agreement": {"margin": 0.03, "all methods but RPBE and ωB97M-V on a cluster": {"on_each_member's_sign": {"agree": 3, "disagree": 0}, "on_each_pair's_order": {"agree": 3, "disagree": 0}}, "all methods": {"on_each_member's_sign": {"agree": 0, "disagree": 2, "too_close_to_tell": 1}, "on_each_pair's_order": {"agree": 3, "disagree": 0}}, "HSE06-D3(BJ) against r²SCAN+rVV10": {"on_each_member's_sign": {"agree": 3, "disagree": 0}, "on_each_pair's_order": {"agree": 3, "disagree": 0}, "mean_difference": -0.263, "mean_absolute_difference_as_percent_of_the_mean_size": 77.5, "mean_absolute_difference_in_changes_between_members_as_percent_of_their_mean_size": 10.3}, "rev-vdW-DF2 against r²SCAN+rVV10": {"on_each_member's_sign": {"agree": 3, "disagree": 0}, "on_each_pair's_order": {"agree": 3, "disagree": 0}, "mean_difference": -0.1, "mean_absolute_difference_as_percent_of_the_mean_size": 29.4, "mean_absolute_difference_in_changes_between_members_as_percent_of_their_mean_size": 6.9}, "ωB97M-V against r²SCAN+rVV10": {"on_each_member's_sign": {"agree": 2, "disagree": 0}, "on_each_pair's_order": {"agree": 1, "disagree": 0}, "mean_difference": -0.065, "mean_absolute_difference_as_percent_of_the_mean_size": 15.3, "mean_absolute_difference_in_changes_between_members_as_percent_of_their_mean_size": 14.3}, "RPBE against r²SCAN+rVV10": {"on_each_member's_sign": {"agree": 0, "disagree": 2, "too_close_to_tell": 1}, "on_each_pair's_order": {"agree": 3, "disagree": 0}, "mean_difference": 0.44, "mean_absolute_difference_as_percent_of_the_mean_size": 129.4, "mean_absolute_difference_in_changes_between_members_as_percent_of_their_mean_size": 27.6}}}]}